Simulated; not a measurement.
{"formula": "BiSb3Te6", "space_group": "Cm", "property": "point defect", "of": {"defect": "interstitial H"}, "method": {"name": "DD-RSH-CAM supercell at one k-point, with the atoms held where r²SCAN+rVV10 left them after a search in PBEsol, and corrected for its size", "program": "VASP 6.6.1, with our DFT code for the band gap and the permittivities, and pydefect 0.10.1 for the correction", "known_error": "Hydrogen's levels were 0.13 eV from measured ones on average in eight semiconductors."}, "notes": ["Those differ slightly, which adds to the error of any difference between the runs, and can by itself fail a check.", "Charges from +1 to −1 were calculated, in a supercell of 50 atoms whose images lie 11.4 Å apart. There, at one mean-value k-point, away from Γ, VASP relaxed eleven defect structures with PBEsol, and then, with r²SCAN+rVV10, the best at each charge that the defect held. A relaxation stops, often at its first step in the second functional, once it is predicted to gain under 4 meV more in the first or 8 meV in the second, and that gain is counted. One that runs out of steps may have up to 50 meV left. The size correction (after Kumagai and Oba) uses a static permittivity of 24 to 196 by axis, from our DFT code's perturbation theory with r²SCAN. That functional gives this crystal a direct gap of only 0.38 eV, so the permittivity is a rough one, from a coarse k-mesh that avoids the points of high symmetry.", "Only its likeliest places were calculated, so a lower one may have been missed. Only the nearest neighbours are listed, so longer bonds may be left out.", "The remaining notes are on the crystal's structure and ground state.", "The ground state's two gaps alone don't show whether spin–orbit coupling has inverted the bands.", "Without spin–orbit coupling, the gap in r²SCAN+rVV10 of a compound of Pb, Bi or Po can be far wider than the real one, as it is in PbTe and Bi₂Te₃.", "With spin–orbit coupling a gap in r²SCAN+rVV10 is usually too narrow, unless the bands are inverted, so it needn't be nearer the real one than the gap without."], "caution": "Some of these results are doubtful; see the notes after them.", "structure": {"cell": {"a": 20.88, "b": 4.313, "c": 7.473, "beta": 96.87}, "sites": [["Bi", "2a", 0, 0, 0], ["Sb", "2a", 0.1931, 0, 0.3981], ["Sb", "2a", 0.4961, 0, 0.5022], ["Sb", "2a", 0.6881, 0, 0.8981], ["Te", "2a", 0.095, 0, 0.6962], ["Te", "2a", 0.2715, 0, 0.0896], ["Te", "2a", 0.4147, 0, 0.7988], ["Te", "2a", 0.5965, 0, 0.2028], ["Te", "2a", 0.7718, 0, 0.5937], ["Te", "2a", 0.9153, 0, 0.3132]], "relaxed_in": "r²SCAN+rVV10", "starting_structure": "a calculated one from the Alexandria database"}, "values": {"host_band_gap_eV": 0.37, "stable_charges": [1, -1], "further_charges_may_be_stable": true, "transition_levels": [{"charges": "+1/-1", "above_valence_band_eV": 0.27, "below_conduction_band_eV": 0.1}]}, "ground_state": {"method": "r²SCAN+rVV10", "program": "our DFT code", "energy_above_hull_meV_per_atom": 0, "magnetic_order": "none"}, "notes_on_the_results": {"notes": ["VASP then ran DD-RSH-CAM on three of the defect's structures and on the perfect cell, with the atoms held. Those are the states that were stable in r²SCAN or might become so, and the hybrid hasn't tested any other charge. The valence-band top is the perfect cell's highest level, moved by r²SCAN's step from its k-point to the true top, and the gap of 0.4 eV is DD-RSH-CAM's by our DFT code. These values leave out spin–orbit coupling, which narrows the ground state's gap by 0.29 eV. DD-RSH-CAM's share of exact exchange falls from 100% at short range to 3% at long range, which is the inverse of the crystal's electronic permittivity, and is half way between at 0.4 Å.", "As the Fermi level rises through the gap, the defect's charge goes from +1 to −1. (+1/−1) lies 0.27 eV above the valence-band top and 0.10 eV below the conduction-band bottom. It takes more than one electron at once, but there the charge 0 lies 0.10 eV higher by a hydrogen-like estimate, so near that a negative U isn't shown.", "Counting from the valence-band top, the study from r²SCAN+rVV10's energies, in HSE06's gap of 0.5 eV, has (+1/−1) at 0.34 eV. That puts (+1/−1) 0.17 eV below HSE06's conduction-band bottom.", "At a charge of +1, it has 2 Te at 1.84 to 2.04 Å. At a charge of −1, it has 2 Sb at 1.90 to 2.09 Å.", "The level (+1/−1) lies so near the conduction-band bottom that the charge −1 may not be stable."]}, "run_times": {"this_property": ["Our DFT code, r²SCAN DFPT permittivity and Born charges with their ground state (10 atoms, 135 k-points, 675-point k-mesh for the density and further k-points of its own for the field's response): 6.2 min on 16 vCPUs (AMD EPYC).", "Our DFT code, RPA@r²SCAN dielectric matrix at one q-point with its ground state (10 atoms, 4 k-points, 1,394 empty bands, 150 eV screening cutoff): 57 s on 16 vCPUs (AMD EPYC).", "Our DFT code, DD-RSH-CAM single point (10 atoms, 64 k-points): 4.8 min on 16 vCPUs (AMD EPYC).", "Our DFT code, DD-RSH-CAM's screened stand-in single point with band energies (10 atoms, 64 k-points, bands at 7 k-points): 9.8 min on 16 vCPUs (AMD EPYC).", "Our DFT code, r²SCAN single point, 2 runs (10 atoms): 8 s (36 k-points) and 26 s (135 k-points) on 4 vCPUs (AMD EPYC).", "Our DFT code, r²SCAN single point with band energies (10 atoms, 80 k-points, bands at 130 k-points): 25 s on 16 vCPUs (AMD EPYC).", "Our DFT code, r²SCAN single point with band energies, 3 runs (10 atoms): from 19 s (64 k-points, bands at 4 k-points) to 23 s (80 k-points, bands at 5 k-points) on 4 vCPUs (AMD EPYC), summing to 63 s.", "Our DFT code, HSE06 single point with band energies (10 atoms, 64 k-points, bands at 6 k-points): 6.8 min on 16 vCPUs (AMD EPYC).", "Our DFT code, r²SCAN DFPT permittivity and Born charges with their ground state (10 atoms, 25 k-points): 2.1 min on 16 vCPUs (AMD EPYC).", "Our DFT code, r²SCAN DFPT Γ-point phonons with their ground state (10 atoms, 25 k-points): 9.8 min on 16 vCPUs (AMD EPYC).", "pydefect, finite-size charge corrections, 13 runs: 2 to 4 s each on 4 vCPUs, summing to 37 s.", "Its runs, timed or not, include those on the perfect crystal, and the semilocal search for the defect's structures."]}}